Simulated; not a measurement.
{"material": "amorphous Ge₄₃Te₃₃Se₂₄", "nominal_atomic_percent": {"Ge": 43.0, "Se": 24.0, "Te": 33.0}, "how_its_cells_were_made": "A learned potential (a NEP) cooled 6 melts of about 100 atoms (starting temperature 1200 K) at 0.7 K/ps, under 0.3 GPa, and another, PET-MAD, annealed them. VASP, in r²SCAN+rVV10 without spin, then relaxed each glass's atoms and volume at 0 K. The melts were cooled under a load, which was chosen to bring six trial glasses near their measured densities. So fast a quench leaves more disorder than a real glass has, and the composition may really crystallise or unmix.", "cells": 6, "density": {"method": "The volume that VASP's r²SCAN+rVV10 gave after the learned potential's quench.", "known_error": "It was about 4% under the measured density in 32 chalcogenide glasses and films.", "g_per_cm3": 5.11}, "thermal_conductivity": {"method": "Calculated by the harmonic theory of Allen and Feldman, in r²SCAN+rVV10 without spin, by our plane-wave PAW DFT code. That relaxed each cell's atoms again at its volume, to 0.003 eV/Å, and found its force constants by perturbation theory, at 300 eV and Γ. They were interpolated to 4×4×4 wavevectors, with the long-ranged forces of the Born charges. Those forces are left out in cells 2, 4, 5 and 6, where the filled and empty levels at that k-point, which may be a defect's, lie within 0.5 eV, and the levels there are smeared by 0.05 eV. A mode's diffusivity sums its couplings to the others by the heat flux, and we gave that sum's delta function a Gaussian's standard deviation of 0.34 to 0.35 meV, which is four spacings of the lower half of the modes. The modes have Bose–Einstein statistics, and the structure is frozen at every temperature. Anharmonicity, the long free paths of sound waves, any electrons' heat and a film's interfaces are left out.", "known_error": "It usually reads low, and it failed its check on changes. For about 35 chalcogenide glasses and films at room temperature, it gave a median of about 0.75 of the measured value, and 0.6 to 1.15 for eight in ten. Most bulk selenides read about 0.7, as did Ge₂Sb₂Te₅, the best-measured film, while one laboratory's films and two Te-rich glasses mostly read high. It followed the changes among bulk Ge–Ga–Se glasses, but among like tellurides it did worse than assuming none. Other temperatures are unchecked, and many such glasses soften or crystallise below 600 K.", "numerical_tests": "In tests on about ten chalcogenide cells, another k-point moved the value at 300 K by up to 4%, and the recommended 500 eV by about 1% at most. Leaving out the Born charges' forces lowered it by 2 to 6%. VASP's force constants, with our own sum, gave 7% more in one cell. Twice the atoms moved GeSe₂'s by −1 ± 3%.", "at_300_k_w_per_m_k": 0.159, "its_standard_error_over_the_cells": 0.002, "by_cell_at_300_k_w_per_m_k": {"1": 0.156, "2": 0.168, "3": 0.16, "4": 0.161, "5": 0.153, "6": 0.156}, "thermal_diffusivity_at_300_k_mm2_per_s": 0.12, "by_temperature_w_per_m_k": {"100 K": 0.146, "150 K": 0.154, "200 K": 0.157, "250 K": 0.158, "300 K": 0.159, "400 K": 0.16, "500 K": 0.16, "600 K": 0.16}}, "minimum_thermal_conductivity": {"method": "Cahill and Pohl's formula, for comparison, with the speeds of sound from Voigt's averages of VASP's r²SCAN+rVV10 elastic constants. For those a learned potential proposed how the ions follow a strain.", "known_error": "It reads high. For about 35 chalcogenides, the value at 300 K was a median 1.3 times the measured one, and 1.1 to 2.1 for eight in ten. Such cells' Young's moduli average about 14% under the measured ones, so the speeds are probably a little low.", "longitudinal_and_transverse_speeds_km_per_s": [2.47, 1.36], "at_300_k_w_per_m_k": 0.29, "at_high_temperature_w_per_m_k": 0.3}, "thermodynamics": {"method": "Our harmonic sums over the same r²SCAN+rVV10 modes of our DFT code, at constant volume.", "known_error": "They weren't checked against measurements. They leave out anharmonicity, expansion, the glass transition and the configurational entropy.", "heat_capacity_j_per_g_k": {"100 K": 0.203, "150 K": 0.234, "200 K": 0.248, "250 K": 0.256, "300 K": 0.26, "400 K": 0.264, "500 K": 0.266, "600 K": 0.268}, "vibrational_entropy_at_300_k_j_per_k_and_mole_of_atoms": 43.6, "zero_point_energy_mev_per_atom": 23.2}, "vibrations": {"method": "Our sums over the same harmonic r²SCAN+rVV10 modes and Allen–Feldman diffusivities of our DFT code, with the cells pooled. A participation ratio is 1 where all atoms share a mode's energy equally.", "known_error": "They weren't checked against measurements. In four cells of various glasses, VASP's wavenumbers agreed within about 5 cm⁻¹ (root mean square). So small a cell describes the lowest band poorly, and overstates a localised mode's participation ratio.", "columns": ["per cent of the modes", "their mean diffusivity in mm²/s", "per cent of the conductivity at 300 K", "their mean participation ratio at Γ", "per cent of the infrared intensity at Γ, by the Born charges of cells 1 and 3"], "by_wavenumber_per_cm": {"0 to 20": [2.0, 0.56, 9.6, 0.29, 0.2], "20 to 40": [8.8, 0.307, 23.4, 0.46, 2.1], "40 to 60": [12.7, 0.215, 23.6, 0.45, 3.4], "60 to 80": [13.1, 0.16, 18.1, 0.47, 4.9], "80 to 100": [11.1, 0.114, 10.9, 0.42, 6.4], "100 to 120": [6.7, 0.068, 3.9, 0.3, 5.6], "120 to 140": [6.0, 0.046, 2.3, 0.2, 11.7], "140 to 160": [7.3, 0.042, 2.5, 0.21, 11.3], "160 to 180": [6.7, 0.035, 1.9, 0.16, 12.0], "180 to 200": [5.8, 0.029, 1.4, 0.16, 12.6], "200 to 220": [5.7, 0.024, 1.1, 0.12, 8.6], "220 to 240": [4.9, 0.014, 0.5, 0.08, 6.3], "240 to 260": [4.1, 0.015, 0.5, 0.08, 7.0], "260 to 280": [3.9, 0.009, 0.3, 0.06, 5.7], "280 to 300": [1.1, 0.003, 0.0, 0.04, 2.0], "300 to 320": [0.2, 0.0, 0.0, 0.03, 0.4]}}, "run_times": ["r²SCAN+rVV10 relaxation, perturbation theory with a field and Allen–Feldman sums in our DFT code, 2 runs (100 atoms): 1,020 to 1,085 s each on 16 vCPUs (AMD EPYC).", "r²SCAN+rVV10 relaxation, perturbation theory and Allen–Feldman sums in our DFT code, 4 runs (100 atoms): 981 to 1,113 s each on 16 vCPUs (AMD EPYC)."]}